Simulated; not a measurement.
{"formula": "CrMnAs2", "space_group": "Pmma", "property": "orbital make-up of the electronic states", "method": {"name": "r²SCAN, with Löwdin's projections of the states", "program": "our DFT code", "known_error": "In our tests on 61 crystals, our DFT code and VASP agreed within 0.05 eV on a centre and 1 point on a share nine times in ten, but another choice of orbitals often changes a share by 10 to 60% of itself, and typically moves a centre by 0.1 eV, or by 0.3 for an early metal's d and 0.7 for a metal's p."}, "notes": ["Our DFT code projects the states on free atoms' orbitals, made orthogonal by Löwdin's method, and our own script averages over energy, so counts and shares are approximate.", "A shell's centre is the mean energy of the middle 80% of its filled states, over all its element's atoms, and its marks are the means around their 10% and 90% points. Its count includes its share of the bonds, so a formally empty shell has one too.", "Energies are from the Fermi level, and states are counted down to −12 eV, or −17 for Cr 3d, As 4s and As 4p. A shell may have gaps between its marks, so its centre is a mean and needn't be a level. Weight in a distant band can pull a mark far out, and the centre too.", "Densities of states are of both spins, and are converged to about 5%, except beside narrow peaks and in dips. Those at the Fermi level are averaged over about 0.1 eV, so beside a steep edge they take in its tail.", "The rest of the states lies in shells that aren't named, such as most elements' outer s, or in no orbital, as between the atoms. Most metals' empty p shells aren't projected on, so their neighbours' counts and shares take in part of that weight.", "The remaining notes are on the crystal's structure and ground state.", "r²SCAN puts the magnetic metals Cr, Fe and Co too low in energy beside many of their compounds, so one that has been made can seem unstable, most of all where that element is among its competing phases.", "r²SCAN can give a metal moments that are too large, or that the real one lacks, and can choose the wrong order."], "structure": {"cell": {"a": 5.902, "b": 3.69, "c": 6.371}, "sites": [["Cr", "2a", 0, 0, 0], ["Mn", "2d", 0, 0.5, 0.5], ["As", "2e", 0.25, 0, 0.331], ["As", "2f", 0.25, 0.5, 0.835]], "relaxed_in": "r²SCAN", "starting_structure": "a calculated one from the Open Quantum Materials Database"}, "values": {"filled_shells": {"Cr 3d": {"electrons_per_atom": 4.9, "centre_eV": -2.23, "lower_mark_eV": -4.8, "upper_mark_eV": -0.7}, "Mn 3d": {"electrons_per_atom": 5.5, "centre_eV": -3.52, "lower_mark_eV": -5.0, "upper_mark_eV": -1.8}, "As 4s": {"electrons_per_atom": 1.7, "centre_eV": -11.4, "lower_mark_eV": -12.4, "upper_mark_eV": -7.8}, "As 4p": {"electrons_per_atom": 3.9, "centre_eV": -3.48, "lower_mark_eV": -5.6, "upper_mark_eV": -1.3}}, "states_at_the_fermi_level_per_eV_per_atom": 0.36, "mean_states_per_eV_per_atom_in_ranges_from_the_fermi_level": {"−1.5 to 0 eV": 0.47, "−0.3 to 0 eV": 0.37, "0 to 0.3 eV": 0.37, "0 to 1.5 eV": 0.57}, "shares_at_the_fermi_level_percent": {"As 4p": 38, "Mn 3d": 28, "Cr 3d": 23, "As 4s": 5, "the rest": 6}, "states_at_the_fermi_level_per_eV_per_atom_of_its_element": {"Cr 3d": 0.33, "Mn 3d": 0.39, "As 4s": 0.039, "As 4p": 0.27}}, "ground_state": {"method": "r²SCAN", "program": "our DFT code", "energy_above_hull_meV_per_atom": 18, "magnetic_order": "ferromagnetic"}, "notes_on_the_results": {"notes": ["Within 1.5 eV of the Fermi level the density of states, per eV and atom and averaged over about 0.1 eV, is highest (0.81) at the upper end of that range. Within 1.5 eV of the Fermi level it is lowest (0.36) at the Fermi level.", "The remaining notes are on the crystal's structure and ground state.", "The crystal's relaxation began in space group Pmc2_1 with 8 atoms in the primitive cell, and ended within 0.03 Å of the higher symmetry of space group Pmma.", "The crystal lies 18 meV per atom above another structure of this formula, one from OQMD in space group Pnnm."]}, "run_times": {"this_property": ["Our DFT code, r²SCAN single point with density of states (8 atoms, 360 k-points, 2,178-point k-mesh for the density of states, spin-polarised): 56 s on 16 vCPUs (AMD EPYC)."]}}